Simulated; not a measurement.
{"formula": "Rb2Cu2TiS4", "space_group": "P4_2/mcm", "property": "the band gap in LAK, TASK, mTASK or HLE17, semilocal stand-ins for a hybrid", "method": {"name": "a meta-GGA made for gaps, starting from the crystal as relaxed in r²SCAN", "program": "VASP 6.6.1", "settings": {"functional": "HLE17"}, "run_in": "HLE17", "in_general": "Each meta-GGA is self-consistent on the ground state's structure and magnetic order, without spin–orbit coupling. Against measured gaps, our mean signed errors for s–p semiconductors and for insulators over 4.5 eV were: TASK +0.1 and −0.5 eV, mTASK +0.4 and +0.5, LAK −0.2 and −2.4, HLE17 −0.3 and −1.7, and r²SCAN −0.6 and −2.5. All were low for oxides with empty d shells, and TASK averaged −0.7 in oxides and fluorides. VASP gives the levels, and our own scripts find the band edges. Any check in GPAW calls Libxc through a wrapper of our own for LAK and HLE17, and makes some of its PAW files afresh.", "caveats": ["HLE17's authors scaled its exchange and correlation empirically, partly to match semiconductors' measured band gaps, and this crystal may have been among those used."]}, "values": {"band_gap_in_HLE17_in_eV": 1.93, "excess_of_the_least_direct_gap_over_the_band_gap_in_HLE17_in_eV": 0.14}, "structure": {"cell": {"a": 5.591, "c": 13.294}, "sites": [["Rb", "4i", 0.2611, 0.2611, 0], ["Cu", "4e", 0, 0.5, 0.25], ["Ti", "2b", 0, 0, 0.25], ["S", "8o", 0.2387, 0.2387, 0.3454]], "relaxed_in": "r²SCAN", "starting_structure": "a measured one from the Crystallography Open Database"}, "notes_on_the_results": {"notes": ["Band gap in HLE17, by VASP, on the structure that r²SCAN gave: 1.93 eV, indirect, from M to Γ. The least direct gap is 2.07 eV, at X.", "Band gap in r²SCAN itself, by our DFT code in the ground state: 1.85 eV, indirect, from M to Γ."]}, "run_times": {"this_calculation": ["VASP, HLE17 ground state and band-edge search (18 atoms, 32 k-points): 16 min on 16 vCPUs (AMD EPYC)."]}}